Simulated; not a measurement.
{"formula": "NaBa2ReO6", "space_group": "Fm-3m", "property": "lattice thermal conductivity", "of": {"temperature_K": 300}, "method": {"name": "harmonic phonons by finite displacements in r²SCAN", "program": "Our DFT code for the forces and phonopy 4.13 for the interpolation, with our own scripts for the force constants and sums", "known_error": "In our tests of r²SCAN, 11 of 136 crystals with a measured structure had an imaginary mode, and in 7 crystals whose lowest mode was at 20i to 73i cm⁻¹, VASP's lay within 9 cm⁻¹ of it."}, "notes": ["The values leave out spin–orbit coupling.", "The remaining notes are on the crystal's structure and ground state.", "The gap in r²SCAN is typically 20 to 30% too narrow, by our tests."], "caution": "Some of these results are doubtful; see the notes after them.", "values": {"conductivity_W_per_m_K": null}, "structure": {"cell": {"a": 8.296}, "sites": [["Na", "4a", 0, 0, 0], ["Ba", "8c", 0.25, 0.25, 0.25], ["Re", "4b", 0.5, 0.5, 0.5], ["O", "24e", 0.274, 0, 0]], "relaxed_in": "r²SCAN", "starting_structure": "a measured one from the Crystallography Open Database"}, "ground_state": {"method": "r²SCAN", "program": "our DFT code", "energy_above_hull_meV_per_atom": 0, "magnetic_order": "none"}, "notes_on_the_results": {"notes": ["No conductivity was calculated, since the Boltzmann equation needs every phonon to be real.", "There are imaginary modes at 2 of the 6 wavevectors that were calculated. The lowest calculated mode is 54i cm⁻¹ at Γ. It has 100% of its kinetic energy on O. O moves furthest. So the crystal would distort at 0 K, unless zero-point motion prevents it. Heat can make such a structure stable, which harmonic phonons can't show."]}, "run_times": {"this_property": ["Our DFT code, r²SCAN single point (10 atoms, 256 k-points): 14 s on 4 vCPUs (AMD EPYC).", "Our DFT code, r²SCAN single point, 24 runs: from 11 s (10 atoms, 256 k-points) to 66 s (40 atoms, 64 k-points) on 16 vCPUs (AMD EPYC), summing to 14 min.", "Our DFT code, r²SCAN DFPT permittivity and Born charges with their ground state (10 atoms, 5×5×5 k-mesh, further k-points of its own for the field's response): 21 s on 4 vCPUs (AMD EPYC).", "phonopy, phonon spectrum and thermal properties from given force constants (10 atoms): 3 s on 4 vCPUs (AMD EPYC).", "phonopy, phonon density of states from given force constants (10 atoms): 3 s on 4 vCPUs (AMD EPYC).", "Together these used 3.8 vCPU-hours."]}}